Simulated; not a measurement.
{"formula": "SrTaF7", "space_group": "P2_1/m", "property": "band gap under pressure", "method": {"name": "r²SCAN, from cells of slightly less and more volume with the shape and atoms relaxed, at 0 K", "program": "dft", "known_error": "In our tests of r²SCAN on nine mostly stiff crystals without moments, the gap's dE/d ln V was on average 1.0 eV from the measured one and its dE/dP 7 meV per GPa, though a soft crystal's error per GPa can be many times that."}, "notes": ["The slopes leave out spin–orbit coupling, which can change them.", "The remaining notes are on the crystal's structure and ground state.", "The gap of a halide in r²SCAN is typically 25 to 35% too narrow, by our tests."], "caution": "Some of these results are doubtful; see the notes after them.", "structure": {"cell": {"a": 4.875, "b": 7.218, "c": 6.718, "beta": 94.29}, "sites": [["Sr", "2e", 0.031, 0.25, 0.3169], ["Ta", "2e", 0.4644, 0.25, 0.7817], ["F", "2e", 0.1671, 0.25, 0.9542], ["F", "2e", 0.5837, 0.25, 0.5053], ["F", "2e", 0.649, 0.25, 0.0514], ["F", "4f", 0.1923, 0.0758, 0.6412], ["F", "4f", 0.3239, 0.5264, 0.2155]], "relaxed_in": "r²SCAN", "starting_structure": "a calculated one from the Materials Project"}, "values": {"gap_slope_with_pressure_meV_per_GPa": 1.8, "gap_slope_with_log_volume_eV": -0.11, "least_direct_gap_slope_with_log_volume_eV": -0.33, "hydrostatic_bulk_modulus_GPa": 58.6}, "ground_state": {"method": "r²SCAN", "program": "dft", "energy_above_hull_meV_per_atom": 0, "band_gap_eV": 6.31, "band_gap_with_spin_orbit_eV": 6.27, "magnetic_order": "none"}, "notes_on_the_results": {"notes": ["With 2% less and more volume (steps of 0.02 in ln V), and the shape and atoms relaxed, the pressure changes by +1.23 and −1.11 GPa, which is a bulk modulus of 58.6 GPa. Each 1% of volume changes a by 0.43%, b by 0.26% and c by 0.31%, and the angles too.", "The r²SCAN gap changes by +2 meV when squeezed and by −2 meV when stretched, so dE/d ln V is −0.11 eV and dE/dP is 1.8 meV per GPa.", "The least direct gap changes by +6 meV when squeezed and by −7 meV when stretched, so its dE/d ln V is −0.33 eV and its dE/dP is 5.5 meV per GPa.", "A slope of under 1 eV in the volume is within the method's error, so even its sign is unsure."]}, "run_times": {"this_property": ["r²SCAN relaxation in a fixed cell, 9 runs (18 atoms, 168 k-points): from 11 s (3 steps) to 23 s (6 steps) on 16 vCPUs (AMD EPYC), summing to 2.4 min.", "r²SCAN single point with band energies, 3 runs (18 atoms, 40 k-points, bands at 51 k-points): 4 to 5 s each on 16 vCPUs (AMD EPYC), summing to 13 s.", "Together these used 42 vCPU-minutes."]}}